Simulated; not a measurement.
{"formula": "Hg4BeSe5", "space_group": "I-4", "property": "point defect", "of": {"defect": "V on Hg's site"}, "method": {"name": "r²SCAN+rVV10 supercell at one k-point, searched from several starting structures in PBEsol, corrected for its size, and set against HSE06's band edges", "program": "VASP 6.6.1, with our DFT code for the band edges and the permittivity, and pydefect 0.10.1 for the correction", "known_error": "Twenty-nine levels of Ti to Cu, nearly all in tetrahedral semiconductors, were 0.2 eV from measured ones on average, but both in gaps of over 3.5 eV were 0.8 too high; formation energies were 0.5 eV off for Schottky and Frenkel pairs, nearly all in halides, and a like calculation of neutral oxygen vacancies was 0.8 eV off."}, "notes": ["Where V has a partly filled d or f shell, its levels are less sure, since r²SCAN misplaces such a shell.", "Only the nearest neighbours are listed, so longer bonds may be left out.", "The remaining notes are on the crystal's structure and ground state.", "With spin–orbit coupling a gap in r²SCAN+rVV10 is usually too narrow, so it needn't be nearer the real one than the gap without."], "caution": "Some of these results are doubtful; see the notes after them.", "values": {"host_band_gap_eV": 0.62, "stable_charges": [1, 0], "further_charges_may_be_stable": true, "transition_levels": [{"charges": "+1/0", "above_valence_band_eV": null, "below_conduction_band_eV": null}], "formation_energy_with_fermi_level_at_valence_band_top_eV": {"+3": 0.45, "+2": 0.21, "+1": 0.17, "0": null}, "formation_energy_with_fermi_level_in_mid_gap_eV": 0.48, "growth_for_these_energies": {"favours_the_defect": "most", "chemical_potentials_from_elements_at_0_K_eV": {"V": -1.78, "Hg": 0.0}, "in_equilibrium_with": ["the phases into which the crystal would decompose, in its place", "elemental Hg", "solid HgSe from the Materials Project", "solid V₃Se₄ from the Materials Project"]}, "unpaired_electrons": {"+1": 2}}, "structure": {"cell": {"a": 9.336, "c": 5.957}, "sites": [["Hg", "8g", 0.1011, 0.2874, 0.4983], ["Be", "2a", 0, 0, 0], ["Se", "2c", 0, 0.5, 0.25], ["Se", "8g", 0.0843, 0.8201, 0.789]], "relaxed_in": "r²SCAN+rVV10", "starting_structure": "a calculated one, made by putting other elements into a structure from the Materials Project or the Crystallography Open Database and relaxing it with the learned potential PET-OMat"}, "ground_state": {"method": "r²SCAN+rVV10", "program": "our DFT code", "energy_above_hull_meV_per_atom": 35, "magnetic_order": "none"}, "notes_on_the_results": {"notes": ["Charges from +3 to −1 were calculated, in a supercell of 50 atoms whose images lie 11.1 Å apart. There, at one mean-value k-point, away from Γ, VASP relaxed 27 defect structures with PBEsol, and then, with r²SCAN+rVV10, the best at each charge that the defect held. A relaxation stops, often at its first step in the second functional, once it is predicted to gain under 4 meV more in the first or 8 meV in the second, and that gain is counted. One that runs out of steps may have up to 50 meV left. The size correction (after Kumagai and Oba) uses a static permittivity of 18.8 to 20.0 by axis, from our DFT code's perturbation theory with r²SCAN. That functional gives this crystal a direct gap of only 0.16 eV, so the permittivity is a rough one, from a coarse k-mesh that avoids the points of high symmetry.", "Aligned by the mean electrostatic potential, HSE06's valence-band top lies 0.24 eV below r²SCAN+rVV10's, and its conduction-band bottom 0.25 eV above r²SCAN+rVV10's, whose gap is 0.12 eV with the supercell's settings. Spin–orbit coupling is left out, and may narrow that gap by up to a few tenths of an eV. Unless it is said below, a deep level stays put while those edges move, so its depth changes by that edge's shift.", "The level (+1/0) isn't given: a further electron may well be held like the one before it, but this method can't show how deeply. It isn't known whether the defect can turn negative.", "At a charge of +1, with two unpaired electrons and 89% of the atoms' spin on one V, it has 4 Se at 2.44 to 2.49 Å, where Hg had 4 Se at 2.65 to 2.69 Å.", "These energies put the crystal 35 meV per atom above its competing phases of other formulas, so it is taken as level with them, which narrows the chemical potentials' range or fixes them.", "These further numbers aren't settled. By r²SCAN+rVV10's own states, at +3, +2, +1, 0 and −1, (+1/0) lies 0.38 eV inside the conduction band.", "These numbers aren't settled, and are only for information. With the Fermi level at the valence-band top, the formation energy came out at 0.79 eV or less at a charge of 0. A bound isn't a run's energy, but that of the next charge with a weakly bound carrier added.", "The remaining notes are on the crystal's structure and ground state.", "In r²SCAN+rVV10, a gap as narrow as this crystal's is often half the real one, or less."]}, "run_times": {"this_property": ["Our DFT code, r²SCAN single point, 2 runs (10 atoms): 8 s (32 k-points) and 15 s (160 k-points) on 4 vCPUs (AMD EPYC).", "Our DFT code, r²SCAN single point with band energies (10 atoms, 96 k-points, bands at 91 k-points): 10 s on 16 vCPUs (AMD EPYC).", "Our DFT code, r²SCAN single point with band energies, 2 runs (10 atoms, 96 k-points, bands at 3 k-points): 10 s each on 4 vCPUs (AMD EPYC).", "Our DFT code, HSE06 single point (10 atoms, 81 k-points): 86 s on 16 vCPUs (Intel Xeon).", "Our DFT code, HSE06 single point with band energies (10 atoms, 81 k-points, bands at 3 k-points): 81 s on 16 vCPUs (AMD EPYC).", "Our DFT code, r²SCAN single point with band energies (10 atoms, 81 k-points, bands at 4 k-points): 15 s on 4 vCPUs (Intel Xeon 6975P-C).", "Our DFT code, r²SCAN DFPT permittivity and Born charges with their ground state (10 atoms, 45 k-points): 12 min on 4 vCPUs (Intel Xeon 6975P-C).", "Our DFT code, r²SCAN DFPT Γ-point phonons with their ground state (10 atoms, 45 k-points): 93 min on 4 vCPUs (AMD EPYC).", "pydefect, finite-size charge corrections, 28 runs: 1 to 3 s each on 4 vCPUs, summing to 59 s.", "Its runs, timed or not, include those on the perfect crystal, and any on an element, but not those behind its hull of competing phases."]}}